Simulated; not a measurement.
{"formula": "Ag2BAsS4", "space_group": "Pmn2_1", "property": "effective masses", "method": {"name": "r²SCAN without spin–orbit coupling or phonons, as the bare bands' conductivity masses, averaged over each edge's carriers at 300 K", "program": "The DFT code and BoltzTraP2 26.3.1", "known_error": "In our tests against HSE06 with spin–orbit coupling, r²SCAN's mean masses were 8% off for the electrons of 12 semiconductors and 13% off for the holes of nine, which were mostly too light."}, "notes": ["A carrier's mass is the harmonic mean over directions.", "The distance to the next band is the least at one k-point, among the states within 0.1 eV of the edge.", "Coordinates of k are in the reciprocal axes of the conventional cell.", "The remaining notes are on the crystal's structure and ground state.", "r²SCAN puts Cu's and Ag's filled d levels too high, so such a compound's gap is typically 0.6 to 1.1 eV too narrow, and can close."], "caution": "Some of these results are doubtful; see the notes after them.", "values": {"electron_mass_mₑ": 0.66, "electron_masses_by_direction_mₑ": {"along c": 0.35, "along a": 0.64, "along b": 11}, "electron_density_of_states_mass_mₑ": 2.1, "effective_density_of_conduction_states_at_300_K_per_cm3": 7.4e+19, "conduction_bottom_at": "near k = (0.01, 0.5, 0.4)", "distance_to_the_next_conduction_band_eV": 0.06, "hole_mass_mₑ": 0.97, "hole_masses_by_direction_mₑ": {"along c": 0.42, "along b": 2.5, "along a": 3.3}, "hole_density_of_states_mass_mₑ": 2.6, "effective_density_of_valence_states_at_300_K_per_cm3": 1e+20, "valence_top_at": "near k = (0, 0, 0.44)", "distance_to_the_next_valence_band_eV": 0.0}, "structure": {"cell": {"a": 8.198, "b": 6.496, "c": 5.89}, "sites": [["Ag", "4b", 0.2508, 0.1722, 0], ["B", "2a", 0, 0.6462, 0.0106], ["As", "2a", 0, 0.3116, 0.5242], ["S", "2a", 0, 0.3684, 0.1333], ["S", "2a", 0, 0.6351, 0.6691], ["S", "4b", 0.194, 0.7908, 0.0847]], "relaxed_in": "r²SCAN", "starting_structure": "a calculated one from the Alexandria database"}, "ground_state": {"method": "r²SCAN", "program": "dft", "energy_above_hull_meV_per_atom": 91, "magnetic_order": "none"}, "notes_on_the_results": {"notes": ["HSE06 puts the valence top at zone-boundary point k = (0.5, 0, 0.5), so the holes' masses may differ from these."]}, "run_times": {"this_property": ["r²SCAN single point with band energies, 2 runs (16 atoms, 36 k-points): 13 s (bands at 2 k-points) and 29 s (bands at 39 k-points) on 4 vCPUs (AMD EPYC).", "r²SCAN single point with band energies, 5 runs (16 atoms, 36 k-points): from 23 s to 36 s (both of those: bands at 320 k-points) on 16 vCPUs (AMD EPYC), summing to 2.6 min.", "BoltzTraP2, band interpolation and Boltzmann transport (16 atoms, 8 bands, 731 irreducible k-points): 16 s on 4 vCPUs (AMD EPYC).", "Together these used 45 vCPU-minutes."]}}